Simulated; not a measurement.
{"formula": "Mg3Ag2Zn2Ga4", "space_group": "P-3m1", "property": "Bader charges", "method": {"name": "r²SCAN, with Bader's analysis of the density", "program": "our DFT code", "known_error": "In our tests on over 100 crystals, our DFT code's and VASP's mean charges of an element differed by 0.01 e in the median, and by about 0.3 e at most, in perchlorates, where our DFT code's match a calculation with all the electrons."}, "notes": ["Sites are numbered by element in the order of the structure's list, and are given only where an element's atoms differ by 0.05 e or more.", "A Bader charge is not an oxidation state: in a salt it's usually smaller, and in an alloy it also counts how the atoms share the space.", "Our own script averages the atoms' charges, and gives any maximum of the density on a bond between two like atoms of a non-metal or metalloid to those atoms.", "Electrons between the atoms, as in an electride, count as an atom's unless the density has a maximum there."], "caution": "The crystal's structure or ground state is in some doubt; see the notes after the results.", "values": {"mean_charges_e": {"Mg": 1.57, "Ag": -0.93, "Zn": -0.65, "Ga": -0.38}, "charges_of_unlike_sites_e": {"Ga1": -0.14, "Ga2": -0.62}, "mean_basin_volumes_Å3": {"Mg": 6.7, "Ag": 24.2, "Zn": 21.8, "Ga": 22.5}}, "structure": {"cell": {"a": 4.37, "c": 12.202}, "sites": [["Mg", "1a", 0, 0, 0], ["Mg", "2c", 0, 0, 0.2646], ["Ag", "2d", "1/3", "2/3", 0.0912], ["Zn", "2d", "1/3", "2/3", 0.635], ["Ga", "2d", "1/3", "2/3", 0.4249], ["Ga", "2d", "1/3", "2/3", 0.8488]], "relaxed_in": "r²SCAN", "starting_structure": "a calculated one from the Alexandria database"}, "ground_state": {"method": "r²SCAN", "program": "our DFT code", "energy_above_hull_meV_per_atom": 73, "magnetic_order": "none"}, "notes_on_the_results": {"notes": ["The remaining notes are on the crystal's structure and ground state.", "The crystal's relaxation moved far from the starting structure."]}, "run_times": {"this_property": ["Our DFT code, r²SCAN single point with Bader charges (11 atoms, 576 k-points): 16 s on 4 vCPUs (AMD EPYC)."]}}